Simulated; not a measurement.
{"stack_from_the_bottom_up": "Ti-terminated C49 TiSi2(010) | 7 atomic planes of N-terminated TiN(111) | Ti-terminated C49 TiSi2(010)", "subject": "The electrical resistance and the adhesion of a thin crystalline layer between two conductors, as at the floor of a via in a chip's wiring.", "series": ["Conductors on both sides of 7 atomic planes of N-terminated TiN(111) (what changes is the conductor, and with it the match of the lattices)", "Liners between two crystals of Ti-terminated C49 TiSi2(010) (what changes is the liner, which is one sheet, a film of about 1 nm, or a few such films)"], "method": {"structure": "Plane-wave PAW r²SCAN in our DFT code, at 0 K, with a smooth cutoff centred on 510 eV and no spin–orbit coupling. The slab has 101 atoms and 38 Å², with vacuum beyond it and a dipole correction. Its crystals share one plane lattice, at which each bulk was relaxed along the normal. Each lead's outer planes keep that bulk's spacing, and the upper ones move as one block. The rest was relaxed with 20 k-points in the plane and 0.2 eV of Gaussian smearing, with spin. The candidate forms were ranked without spin, and only the lowest few were tried with it.", "search": "The learned potentials PET-MAD-XS and PET-MAD proposed forms, in 1,170 relaxations and short anneals. Those varied each crystal's translation and twin, and the number of each lead's atoms at its face (by whole formula units), which come from or go to its bulk. The first, independent searches ended 0.00 and 0.17 J/m² over PET-MAD's lowest, and others went on from their forms, so a lower one may well exist. r²SCAN relaxed 7 forms, and a further search followed. It held a compound lead's face at a fixed, higher count of atoms, in 3 separate runs on the same potentials, with 195 relaxations and anneals in all. Added atoms could reach further out by their own volume, but forms whose first layers mixed were set aside. Searches like the first, with that room, went on from its lowest forms for 360 more. r²SCAN relaxed 11 new forms, and the lowest of all that kept both leads' crystals whole is given. The faces, their terminations and orientation, and the repeat were chosen, and not searched. The interfaces were kept sharp, so mixing and reaction weren't tried.", "resistance": "Landauer transmission at zero bias between two semi-infinite perfect crystals, from plane-wave PAW DFT in our DFT code, in r²SCAN, PBEsol and LAK (the meta-GGA of Lebeda, Aschebrock and Kümmel), all on one structure. The junction's potential comes from a slab of 209 atoms, with about 15 Å or more of each crystal, k-points that span 38 Å or more, a Gaussian smearing of 0.1 eV and no search for lower electronic states. Each crystal's potential comes from a bulk run of its own. The plane waves fade out smoothly around 510 eV in r²SCAN, 480 eV in PBEsol and 570 eV in LAK. The conductance per area, G, is averaged over the electrons' energies at 300 K, with the atoms at rest, and is summed over 2,602 inequivalent k-points in r²SCAN, which the program refined. With G₁ and G₂ the perfect crystals' ballistic conductances, the specific resistance is 1/G − (1/G₁ + 1/G₂)/2, a formula that takes the arriving electrons' directions to be randomised. 1 fΩ m² is 10⁻¹⁵ Ω m².", "adhesion": "The work of adhesion parts two materials. A bare lead is left with a perfect, pure face, for which any atoms come from or go to its bulk, and a film stays on its other side. The stack has the same layers from both ends, so only its upper side was parted. Each half keeps the stack's plane lattice, and was shaken and relaxed by r²SCAN, with no search for reconstructions. The energies are single points with 46 k-points and 0.15 eV of smearing, extrapolated to none, each with a search for lower electronic states, which tries other magnetic orders in r²SCAN only. PBEsol and RPBE use r²SCAN's structures, scaled evenly to their own mean volume of the two leads."}, "checks_and_errors": {"resistance": "This method missed its lab check. On sharp joins of 27 pairs of elemental metals, the main method differed from the resistances measured in cold, mostly sputtered multilayers by a factor of 1.8 on average, with 16 too high, and several off by over threefold. A magnet counted by a quarter of the sum of its two spins' resistances. Without the 4 pairs that mix most in those samples the mean factor was 1.6. Where two pairs' measurements differ by over 75%, it ordered them rightly 83% of the time. Through a layer of h-BN it was many orders of magnitude under the one measurement, whose transferred sheet may not have been in clean contact. We found no usable measurement for a conducting liner, a residue or a compound's join. As a second code, SIESTA with TBtrans repeated 88 of our smaller junctions in PBEsol, on the same structures and by the same formula. Of those, 53 had a liner or residue, and 81 were drawn at random. It gave no result on 2 more. It hadn't finished 2 more. Our DFT code's whole resistance differed from SIESTA's by a median 1.9%, and by at most 17%.", "adhesion": "Works of adhesion missed our lab check, on 12 similar pairs, nearly all with Cu. Clean cells at 0 K differed from the measurements, most of which were made hot, by 99% of their size on average (10 too high).", "our_tests_of_these_stacks": "In 12 stacks, longer leads with refined k-points moved the resistance by under 4%, but by 9% through graphene. In eight, denser k-points moved the work by under 1%. Relaxing 4 Å more of each lead moved the work by up to 3%, and the resistance by up to 4% in six joins and by 5, 9 and 21% through three crystalline films. In 11 such stacks drawn at random, a search of twice the effort from another seed found a form over 0.01 J/m² lower once, by 0.08 J/m². The match matters more: Mo(001) | TiN(001) | Mo(001) had about three times the resistance and twice the adhesion with Mo[100] along TiN[110], atom for atom, as with their cube axes aligned, at 8:9 cells. ", "limits": "The film has no vacancies or grain boundaries, and its atoms are at rest, so it lacks a real film's own resistivity, and its resistance needn't rise with its thickness. A real liner is often amorphous, off its formula or oxidised. A small repeat has no widely spaced misfit dislocations, and fixes the crystals' orientation and strain."}, "layers_in_r²SCAN": {"lower TiSi2": {"crystal": "C49", "axes_of_its_indices_A": [3.5, 13.5, 3.6], "surface_cells": 3, "principal_strains_in_the_plane_percent": [1.1, -0.2], "strain_along_the_normal_percent": -0.3}, "TiN": {"crystal": "rock salt", "surface_cells": 5, "principal_strains_in_the_plane_percent": [0.4, -2.2], "height_from_its_lowest_atom_to_its_highest_A": 7.45, "mean_and_largest_distance_of_an_atom_from_its_crystal's_site_A": [0.04, 0.07], "least_angle_between_its_closest_rows_of_metal_or_Si_atoms_and_those_of_the_crystal_below_deg": 0}, "upper TiSi2": {"crystal": "C49", "axes_of_its_indices_A": [3.5, 13.5, 3.6], "surface_cells": 3, "principal_strains_in_the_plane_percent": [1.1, -0.2], "strain_along_the_normal_percent": -0.3, "least_angle_between_its_closest_rows_of_metal_or_Si_atoms_and_those_of_the_crystal_below_deg": 0}, "atoms_added_to_the_lower_and_the_upper_lead's_perfect_face": [3, 3]}, "resistance": {"by_method": {"r²SCAN": {"specific_resistance_fOhm_m2": 9.5, "conductance_per_fOhm_m2": 0.07111, "perfect_crystal's_ballistic_conductance_per_fOhm_m2": 0.219, "percent_of_channels_reflected": 67.6, "program's_estimate_of_the_k_sum's_error_in_the_conductance_percent": 0.7}, "PBEsol": {"specific_resistance_fOhm_m2": 9.08, "conductance_per_fOhm_m2": 0.07436, "perfect_crystal's_ballistic_conductance_per_fOhm_m2": 0.229, "percent_of_channels_reflected": 67.5, "program's_estimate_of_the_k_sum's_error_in_the_conductance_percent": 0.8}, "LAK": {"specific_resistance_fOhm_m2": 9.38, "conductance_per_fOhm_m2": 0.07149, "perfect_crystal's_ballistic_conductance_per_fOhm_m2": 0.217, "percent_of_channels_reflected": 67.0, "program's_estimate_of_the_k_sum's_error_in_the_conductance_percent": 0.7}}, "range_across_methods_as_percent_of_their_mean": 4.6, "what_it_adds_to_a_via_of_10_by_10_nm_in_r²SCAN_ohm": 95.0}, "adhesion": {"TiN | upper TiSi2": {"work_of_adhesion_J_m2": {"r²SCAN": 3.79, "PBEsol": 4.63, "RPBE": 3.17}, "work_functions_of_the_parted_faces_in_r²SCAN_eV": {"lower half": 6.86, "upper half": 3.48}}}, "with_copper_for_comparison": {"Cu(111) | 7 atomic planes of N-terminated TiN(111) | Cu(111)": {"specific_resistance_fOhm_m2": {"r²SCAN": 2.62, "PBEsol": 2.2, "LAK": 2.89}, "work_of_adhesion_J_m2": {"r²SCAN": 1.85, "PBEsol": 2.19, "RPBE": 0.94}}}, "bonds_and_charges_in_r²SCAN": {"lower TiSi2 | TiN": {"spacing_of_the_two_first_layers_A": 1.16, "their_ranges_of_heights_A": [0.2, 0.09], "pairs_of_the_two_materials": {"Si-N": {"shortest_A": 3.33}, "Ti-N": {"shortest_A": 1.97, "within_2.59_A": {"per_nm2": 31.5, "mean_A": 2.05}}, "Ti-Ti": {"shortest_A": 2.82, "within_3.48_A": {"per_nm2": 31.5, "mean_A": 2.92}}}, "atoms_at_the_interface": {"lower TiSi2": {"Ti": {"atoms": 4, "mean_bader_charge_e": 1.56, "mean_hirshfeld_moment_muB": 0.0}}, "TiN": {"N": {"atoms": 5, "mean_bader_charge_e": -1.75, "mean_hirshfeld_moment_muB": 0.0}}}}, "TiN | upper TiSi2": {"spacing_of_the_two_first_layers_A": 1.16, "their_ranges_of_heights_A": [0.09, 0.2], "pairs_of_the_two_materials": {"N-Si": {"shortest_A": 3.33}, "N-Ti": {"shortest_A": 1.97, "within_2.59_A": {"per_nm2": 31.5, "mean_A": 2.05}}, "Ti-Ti": {"shortest_A": 2.82, "within_3.48_A": {"per_nm2": 31.5, "mean_A": 2.93}}}, "atoms_at_the_interface": {"TiN": {"N": {"atoms": 5, "mean_bader_charge_e": -1.75, "mean_hirshfeld_moment_muB": 0.0}}, "upper TiSi2": {"Ti": {"atoms": 4, "mean_bader_charge_e": 1.56, "mean_hirshfeld_moment_muB": 0.0}}}}, "the leads' deeper relaxed planes": {"lower TiSi2": {"Si": {"atoms": 9, "mean_bader_charge_e": -0.53, "mean_hirshfeld_moment_muB": 0.0}, "Ti": {"atoms": 3, "mean_bader_charge_e": 1.25, "mean_hirshfeld_moment_muB": 0.02}}, "upper TiSi2": {"Si": {"atoms": 9, "mean_bader_charge_e": -0.53, "mean_hirshfeld_moment_muB": 0.0}, "Ti": {"atoms": 3, "mean_bader_charge_e": 1.25, "mean_hirshfeld_moment_muB": 0.02}}}, "net_bader_charge_e_per_nm2": {"lower TiSi2": 10.6, "TiN": -21.2, "upper TiSi2": 10.6}}, "notes": ["The given form has 3 atoms added to each lead's perfect face. That takes diffusion, so a real interface needn't reach it. ", "r²SCAN found moments of up to 1.2 μB in the stack, 1.2 μB in the lower half and 1.2 μB in the upper half, counting the slab's far faces.", "PBEsol found moments of up to 0.3 μB in the stack, 0.3 μB in the lower half and 0.5 μB in the upper half, counting the slab's far faces.", "RPBE found moments of up to 0.9 μB in the stack, 0.9 μB in the lower half and 0.9 μB in the upper half, counting the slab's far faces.", "The first layer of a lead with added atoms, whose spacing is given, ends at the widest gap in height that begins within 1 Å of its outermost atom."], "structure": {"about": "The relaxed slab. Its first 12 atoms and its next 12 are perfect crystal, which the lower and the upper lead continue.", "cell_A": [[5.0711, 0.0, 0.0], [-2.4815, 7.5085, 0.0], [0.0, 0.0, 43.0]], "atoms_A": [["Ti", -0.901, 2.741, 9.276], ["Ti", 1.652, 5.244, 9.276], ["Ti", 1.616, 0.238, 9.276], ["Si", 1.634, 2.741, 8.676], ["Si", -0.883, 5.244, 8.676], ["Si", 4.152, 0.238, 8.676], ["Si", 0.358, 1.49, 7.1], ["Si", 2.911, 3.993, 7.1], ["Si", 0.394, 6.495, 7.1], ["Ti", 2.893, 1.49, 6.5], ["Ti", 0.376, 3.993, 6.5], ["Ti", -2.142, 6.495, 6.5], ["Ti", -1.819, 6.238, 35.669], ["Ti", 3.216, 1.232, 35.669], ["Ti", 0.699, 3.735, 35.669], ["Si", 0.717, 6.238, 36.269], ["Si", 0.681, 1.232, 36.269], ["Si", 3.234, 3.735, 36.269], ["Si", 1.993, 7.49, 37.845], ["Si", 1.957, 2.484, 37.845], ["Si", -0.56, 4.987, 37.845], ["Ti", -0.542, 7.49, 38.445], ["Ti", -0.578, 2.484, 38.445], ["Ti", 1.975, 4.987, 38.445], ["N", -0.094, 0.749, 18.747], ["N", 2.453, 2.233, 18.75], ["N", -0.078, 3.693, 18.832], ["N", 2.409, 5.241, 18.828], ["N", -0.05, 6.797, 18.832], ["Ti", -1.743, 6.71, 19.953], ["Ti", 3.296, 0.786, 20.024], ["Ti", 0.758, 2.192, 20.028], ["Ti", 3.304, 3.773, 19.963], ["Ti", 0.695, 5.251, 20.027], ["N", 1.585, 0.728, 21.251], ["N", 4.133, 2.254, 21.244], ["N", 1.599, 3.735, 21.249], ["N", -0.953, 5.239, 21.251], ["N", 1.618, 6.748, 21.244], ["Ti", -0.106, 6.747, 22.462], ["Ti", -0.119, 0.736, 22.473], ["Ti", 2.457, 2.234, 22.483], ["Ti", -0.105, 3.725, 22.467], ["Ti", 2.457, 5.255, 22.478], ["N", 3.248, 0.744, 23.694], ["N", 0.733, 2.232, 23.701], ["N", 3.305, 3.741, 23.694], ["N", 0.752, 5.245, 23.697], ["N", -1.782, 6.726, 23.701], ["Ti", 1.593, 6.789, 24.918], ["Ti", 1.537, 0.686, 24.922], ["Ti", 4.094, 2.27, 24.992], ["Ti", 1.656, 3.729, 24.918], ["Ti", -0.952, 5.207, 24.982], ["N", -0.145, 0.723, 26.199], ["N", 2.4, 2.184, 26.113], ["N", -0.057, 3.739, 26.117], ["N", 2.429, 5.287, 26.113], ["N", -0.101, 6.748, 26.195], ["Si", -0.513, 2.435, 29.483], ["Si", 3.141, 1.1, 30.851], ["Si", 0.79, 3.733, 31.148], ["Si", 1.356, 6.63, 29.278], ["Ti", 0.679, 1.245, 31.754], ["Ti", 3.278, 3.739, 31.6], ["Ti", 0.715, 6.225, 31.753], ["Si", 2.002, 7.492, 33.683], ["Si", 1.971, 2.48, 33.666], ["Si", -0.576, 4.987, 33.672], ["Si", -0.596, 2.486, 33.683], ["Si", 1.99, 4.992, 33.678], ["Si", -0.536, 7.488, 33.695], ["Si", -1.894, 6.378, 30.832], ["Si", -0.479, 5.037, 29.481], ["Ti", -1.818, 6.688, 27.406], ["Si", 2.033, 3.728, 29.038], ["Si", 1.331, 0.848, 29.281], ["Ti", 3.209, 0.774, 27.39], ["Ti", 0.762, 2.272, 27.21], ["Ti", 0.794, 5.197, 27.206], ["Si", 2.866, 6.545, 15.463], ["Si", 1.692, 0.372, 14.095], ["Si", 1.561, 5.247, 13.798], ["Si", 0.995, 2.35, 15.668], ["Ti", 4.153, 0.226, 13.191], ["Ti", -0.927, 5.241, 13.346], ["Ti", 1.636, 2.755, 13.192], ["Si", 0.349, 1.488, 11.262], ["Si", 0.381, 6.499, 11.279], ["Si", 2.927, 3.993, 11.273], ["Si", -2.124, 6.494, 11.262], ["Si", 0.361, 3.987, 11.267], ["Si", 2.887, 1.492, 11.251], ["Si", -0.826, 2.602, 14.114], ["Si", 2.829, 3.943, 15.465], ["Ti", 4.169, 2.292, 17.54], ["Si", 0.318, 5.252, 15.907], ["Si", 3.502, 0.623, 15.664], ["Ti", 1.624, 0.698, 17.556], ["Ti", 1.589, 6.708, 17.735], ["Ti", 1.557, 3.783, 17.74]]}, "run_times": ["r²SCAN relaxation of a bulk crystal, in our DFT code, 2 runs (6 atoms): 44 to 77 s each on 16 vCPUs (Intel Xeon, Intel Xeon Platinum 8488C).", "r²SCAN relaxation of a bulk crystal, in our DFT code (2 atoms): 5 s on 8 vCPUs (AMD EPYC).", "r²SCAN relaxation of the bulk crystals on their common plane lattice, in our DFT code (6 atoms): 466 s on 16 vCPUs (Intel Xeon).", "search for the stack's forms with the learned potentials PET-MAD-XS and PET-MAD, 6 runs (95 to 101 atoms): 515 to 2,173 s each on 16 vCPUs (AMD EPYC, Intel Xeon).", "r²SCAN relaxation of the stack, in our DFT code, 8 runs (92 to 95 atoms): 399 to 1,031 s each on 16 vCPUs (AMD EPYC, Intel Xeon).", "r²SCAN single point of a strained bulk crystal, in our DFT code, 2 runs (6 atoms): 134 to 282 s each on 16 vCPUs (Intel Xeon).", "search at one count of a lead's atoms with the learned potentials PET-MAD-XS and PET-MAD, 3 runs (101 to 104 atoms): 299 to 1,020 s each on 16 vCPUs (AMD EPYC, Intel Xeon).", "r²SCAN relaxation of the stack, in our DFT code, 12 runs (101 to 104 atoms): 20 to 47 s each on one H100.", "r²SCAN single point, in our DFT code, 6 runs (30 to 101 atoms): 376 to 4,081 s each on 16 vCPUs (AMD EPYC, Intel Xeon).", "r²SCAN single point, in our DFT code (101 atoms): 55 s on one H100.", "r²SCAN relaxation of one of the parted halves, in our DFT code, 3 runs (30 to 68 atoms): 11 to 17 s each on one H100.", "PBEsol relaxation of a bulk crystal, in our DFT code, 2 runs (6 atoms): 38 to 42 s each on 16 vCPUs (Intel Xeon, Intel Xeon 6975P-C).", "PBEsol single point, in our DFT code, 2 runs (30 to 68 atoms): 239 to 692 s each on 16 vCPUs (AMD EPYC 9755, Intel Xeon).", "RPBE relaxation of a bulk crystal, in our DFT code, 2 runs (6 atoms): 53 to 88 s each on 16 vCPUs (Intel Xeon).", "RPBE single point, in our DFT code, 2 runs (30 to 68 atoms): 436 to 1,608 s each on 16 vCPUs (AMD EPYC, AMD EPYC 9755).", "r²SCAN relaxation of one of the parted halves, in our DFT code (30 atoms): 63 s on 16 vCPUs (Intel Xeon).", "PBEsol single point, in our DFT code (101 atoms): 31 s on one H100.", "RPBE single point, in our DFT code (101 atoms): 79 s on one H100.", "PBEsol single point of a strained bulk crystal, in our DFT code, 2 runs (6 atoms): 51 to 75 s each on 16 vCPUs (AMD EPYC).", "RPBE single point of a strained bulk crystal, in our DFT code, 2 runs (6 atoms): 76 to 119 s each on 16 vCPUs (AMD EPYC, Intel Xeon).", "r²SCAN transmission in our DFT code, 4 runs (203 to 209 atoms): 82 to 841 s each on one H100.", "PBEsol transmission in our DFT code, 3 runs (203 to 209 atoms): 82 to 600 s each on one H100.", "LAK transmission in our DFT code, 3 runs (203 to 209 atoms): 101 to 762 s each on one H100.", "r²SCAN single point, in our DFT code (95 atoms): 1,362 s on 32 vCPUs (Intel Xeon).", "PBEsol single point, in our DFT code (95 atoms): 282 s on 32 vCPUs (AMD EPYC).", "RPBE single point, in our DFT code (95 atoms): 1,135 s on 32 vCPUs (AMD EPYC)."]}